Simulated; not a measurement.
{"formula": "Y2BiGaS6", "space_group": "P2_1/m", "property": "relaxed structure and formation energy", "method": {"name": "r²SCAN+rVV10", "program": "dft", "known_error": "On layered crystals in our tests, it missed measured formation enthalpies by 0.08 eV per atom and volumes by 1.9% on average. Its competing phases and elements may have used one too. Put on one zero, their energies agreed within 0.13 meV per atom in nine of ten, but about one magnetic run in fifty ended in another state."}, "notes": ["A learned potential took the relaxation's first steps, and DFT finished it. No distortion of lower symmetry was looked for, except any that an order of spins or orbitals brings, so the crystal may be unstable against one.", "The values with spin–orbit coupling rest on a further run, with no atom moved. All the others leave it out. In our tests on four compounds of Pb, formation energies lay 0.12 eV per atom below measured enthalpies on average without the coupling, and 0.03 below with it.", "The hull is built from a list of measured and predicted phases of these elements, in the same method. Most of those were relaxed by a learned potential and then loosely by DFT, which in a few left the potential's cell as it was.", "In our tests the cohesive energies of 22 transition metals missed by 0.4 eV per atom on average, and a compound carries its elements' errors in proportion.", "Without spin–orbit coupling, which lowers free atoms of Tl, Pb, Bi and Po, the cohesive energy is too high.", "A label such as Y1 counts that element's sites, in the structure's order.", "Our list of phases has no other structure of this formula, so none was compared.", "Without spin–orbit coupling, the gap in r²SCAN+rVV10 of a compound of Pb, Bi or Po can be far wider than the real one, as it is in PbTe and Bi₂Te₃.", "With spin–orbit coupling a gap in r²SCAN+rVV10 is usually too narrow, so it needn't be nearer the real one than the gap without."], "values": {"formation_energy_eV_per_atom": -1.493, "energy_above_hull_meV_per_atom": 44, "cohesive_energy_eV_per_atom": 4.77, "band_gap_eV": 2.27, "gap_is_direct": false, "least_direct_gap_eV": 2.37, "density_g_per_cm3": 4.27, "volume_Å3_per_atom": 25.22, "magnetic_order": "none", "formation_energy_with_spin_orbit_eV_per_atom": -1.463, "band_gap_with_spin_orbit_eV": 1.87, "least_direct_gap_with_spin_orbit_eV": 1.88, "dimensions_of_bonding": 2, "is_polar": false, "nearest_neighbours_Å": {"Ga–S": 2.22, "Bi–S": 2.65, "Y–S": 2.65}, "neighbours": {"Y1 and Y2": "6 S at 2.65 to 2.80 Å [YS₆ octahedron, angles 83 to 97°]", "Bi": "7 S (3 at 2.65 to 2.66 and 4 at 3.18 to 3.30 Å)", "Ga": "4 S (1 at 2.22, 2 at 2.34 and 1 at 2.35 Å) [GaS₄ tetrahedron, angles 102 to 115°]", "S1": "1 Ga at 2.35 Å and 3 Y (2 at 2.73 and 1 at 2.78 Å)", "S2": "2 Ga at 2.34 Å (112° apart) and 1 Y at 2.80 Å", "S3": "2 Bi at 2.65 Å and 1 Y at 2.72 Å", "S4": "3 Bi (1 at 2.66 and 2 at 3.18 Å) and 2 Y at 2.77 Å", "S5": "3 Y (2 at 2.70 and 1 at 2.72 Å) and 2 Bi at 3.30 Å", "S6": "1 Ga at 2.22 Å and 2 Y at 2.65 Å"}, "shortest_distances_of_other_pairs_Å": {"Y–Ga": 3.51, "Y–Y": 3.89, "Bi–Bi": 3.89, "Ga–Ga": 3.89, "Y–Bi": 3.92}, "lowest_mixture_of_other_formulas": [{"formula": "Y3GaS6", "space_group": "Cmc2_1", "share_of_atoms": 0.667, "formation_energy_eV_per_atom": -2.034, "structure_is_from": "the Materials Project"}, {"formula": "Bi2S3", "space_group": "Pnma", "share_of_atoms": 0.25, "formation_energy_eV_per_atom": -0.454, "structure_is_from": "the Materials Project"}, {"formula": "Ga2S3", "space_group": "Cc", "share_of_atoms": 0.083, "formation_energy_eV_per_atom": -0.816, "structure_is_from": "the Materials Project"}], "energy_above_that_mixture_meV_per_atom": 44}, "structure": {"cell": {"a": 11.39, "b": 3.888, "c": 12.734, "beta": 116.54}, "sites": [["Y", "2e", 0.0591, 0.25, 0.1474], ["Y", "2e", 0.2571, 0.25, 0.7239], ["Bi", "2e", 0.4112, 0.25, 0.1111], ["Ga", "2e", 0.8224, 0.25, 0.5966], ["S", "2e", 0.0317, 0.25, 0.7572], ["S", "2e", 0.2723, 0.25, 0.3716], ["S", "2e", 0.499, 0.25, 0.7306], ["S", "2e", 0.6411, 0.25, 0.1032], ["S", "2e", 0.842, 0.25, 0.9369], ["S", "2e", 0.8453, 0.25, 0.4321]], "relaxed_in": "r²SCAN+rVV10", "before_relaxation": {"source": "a calculated one from the Open Quantum Materials Database", "space_group": "P2_1/m", "cell": {"a": 11.524, "b": 3.916, "c": 12.845, "beta": 116.63}, "sites": [["Y", "2e", 0.059, 0.25, 0.1466], ["Y", "2e", 0.2587, 0.25, 0.7249], ["Bi", "2e", 0.4104, 0.25, 0.1086], ["Ga", "2e", 0.8282, 0.25, 0.5976], ["S", "2e", 0.035, 0.25, 0.7606], ["S", "2e", 0.2675, 0.25, 0.3717], ["S", "2e", 0.4994, 0.25, 0.733], ["S", "2e", 0.6404, 0.25, 0.1024], ["S", "2e", 0.842, 0.25, 0.9366], ["S", "2e", 0.846, 0.25, 0.43]]}}, "notes_on_the_results": {"notes": ["Through its 6 S, Y1 shares edges with 4 Y, 1 Bi and 2 Ga, and corners with 2 Y (Y–S–Y 129°) and 4 Bi. Through its 6 S, Y2 shares edges with 2 Y and 3 Bi, and corners with 2 Y (Y–S–Y 129°), 2 Bi and 3 Ga. Through its 7 S, Bi shares faces with 2 Bi, edges with 4 Y and 2 Bi, and corners with 6 Y. Through its 4 S, Ga shares edges with 2 Y, and corners with 3 Y and 2 Ga (Ga–S–Ga 112°).", "The strongest bonds, judged by their lengths, form layers, and the shortest contact between those is Bi–S at 3.18 Å. The longer bonds between the layers would make it count as three-dimensional if all were about 0.1 Å shorter, so calling it layered says little about how firmly the layers hold.", "The formation energy is relative to hcp Y (ferromagnetic in r²SCAN+rVV10, unlike the real metal; the moments lower that metal by about 40 meV per Y atom), rhombohedral Bi, α-Ga and orthorhombic S₈.", "No moments survive from a start with parallel spins.", "The band gap is indirect, from the zone-boundary point k = (0.5, 0, 0) to the zone-boundary point k = (0.5, 0, −0.5). At their nearest, the two edges' k-points lie 0.28 Å⁻¹ apart. The least direct gap lies at a point near k = (0.27, 0, 0.27). Here k is in the reciprocal axes of the conventional cell."]}, "run_times": {"relaxation_and_ground_state": ["The learned potential PET-MAD, first guess at the structure, which DFT may not use (20 atoms): 9 s on 4 vCPUs (Intel Xeon).", "r²SCAN+rVV10 single point (20 atoms, 18 k-points, spin-polarised): 13 s on 16 vCPUs (AMD EPYC).", "r²SCAN+rVV10 single point (20 atoms, 15 k-points): 15 s on 4 vCPUs (AMD EPYC).", "r²SCAN+rVV10 relaxation, 2 runs (20 atoms): 12 s (84 k-points, 2 steps) and 18 s (18 k-points, 9 steps) on 16 vCPUs (AMD EPYC).", "r²SCAN+rVV10 single point with band energies, 2 runs (20 atoms, 18 k-points): 13 s (bands at 32 k-points) and 15 s (bands at 58 k-points) on 16 vCPUs (AMD EPYC).", "r²SCAN+rVV10+SOC single point with band energies, 2 runs (20 atoms, 15 k-points): 21 s (with a search for the band edges over many further k-points) and 37 s (bands at 13 k-points) on 16 vCPUs (AMD EPYC).", "Together these used 36 vCPU-minutes."]}}